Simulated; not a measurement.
{"formula": "V4Rh4Ir5", "space_group": "I4/m", "property": "orbital make-up of the electronic states", "method": {"name": "r²SCAN, with Löwdin's projections of the states", "program": "our DFT code", "known_error": "In our tests on 61 crystals, our DFT code and VASP agreed within 0.05 eV on a centre and 1 point on a share nine times in ten, but another choice of orbitals often changes a share by 10 to 60% of itself, and typically moves a centre by 0.1 eV, or by 0.3 for an early metal's d and 0.7 for a metal's p."}, "notes": ["Our DFT code projects the states on free atoms' orbitals, made orthogonal by Löwdin's method, and our own script averages over energy, so counts and shares are approximate.", "A shell's centre is the mean energy of the middle 80% of its filled states, over all its element's atoms, and its marks are the means around their 10% and 90% points. Its count includes its share of the bonds, so a formally empty shell has one too.", "Energies are from the Fermi level, and states are counted down to −12 eV, or −17 for V 3d. A shell may have gaps between its marks, so its centre is a mean and needn't be a level. Weight in a distant band can pull a mark far out, and the centre too.", "Densities of states are of both spins, and are converged to about 5%, except beside narrow peaks and in dips. Those at the Fermi level are averaged over about 0.1 eV, so beside a steep edge they take in its tail.", "The rest of the states lies in shells that aren't named, such as most elements' outer s, or in no orbital, as between the atoms. Most metals' empty p shells aren't projected on, so their neighbours' counts and shares take in part of that weight.", "These states are calculated without spin–orbit coupling, which would split Ir 5d."], "structure": {"cell": {"a": 9.666, "c": 3.82}, "sites": [["V", "8h", 0.1372, 0.2348, 0], ["Rh", "8h", 0.0887, 0.6186, 0], ["Ir", "2a", 0, 0, 0], ["Ir", "8h", 0.3076, 0.4499, 0]], "relaxed_in": "r²SCAN", "starting_structure": "a calculated one from the Alexandria database"}, "values": {"filled_shells": {"V 3d": {"electrons_per_atom": 3.8, "centre_eV": -2.47, "lower_mark_eV": -5.4, "upper_mark_eV": -0.4}, "Rh 4d": {"electrons_per_atom": 8.2, "centre_eV": -3.1, "lower_mark_eV": -5.4, "upper_mark_eV": -0.9}, "Ir 5d": {"electrons_per_atom": 7.9, "centre_eV": -3.74, "lower_mark_eV": -6.1, "upper_mark_eV": -1.1}}, "states_at_the_fermi_level_per_eV_per_atom": 0.83, "mean_states_per_eV_per_atom_in_ranges_from_the_fermi_level": {"−1.5 to 0 eV": 0.97, "−0.3 to 0 eV": 0.8, "0 to 0.3 eV": 0.88, "0 to 1.5 eV": 1.11}, "shares_at_the_fermi_level_percent": {"V 3d": 40, "Rh 4d": 26, "Ir 5d": 24, "the rest": 9}, "states_at_the_fermi_level_per_eV_per_atom_of_its_element": {"V 3d": 1.09, "Rh 4d": 0.72, "Ir 5d": 0.53}}, "ground_state": {"method": "r²SCAN", "program": "our DFT code", "energy_above_hull_meV_per_atom": 64, "magnetic_order": "none"}, "notes_on_the_results": {"notes": ["Within 1.5 eV of the Fermi level the density of states, per eV and atom and averaged over about 0.1 eV, is highest (1.76) at the upper end of that range. Within 1.5 eV of the Fermi level it is lowest (0.75) at −0.30 eV."]}, "run_times": {"this_property": ["Our DFT code, r²SCAN single point with density of states (13 atoms, 10×10×10 k-mesh, 19×19×19 k-mesh for the density of states): 3.7 min on 16 vCPUs (Intel Xeon)."]}}